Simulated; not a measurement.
{"formula": "K3Sr2NpS6", "space_group": "C2/m", "property": "orbital make-up of the electronic states", "method": {"name": "r²SCAN+rVV10, with Löwdin's projections of the states", "program": "our DFT code", "known_error": "In our tests on 61 crystals, our DFT code and VASP agreed within 0.05 eV on a centre and 1 point on a share nine times in ten, but another choice of orbitals often changes a share by 10 to 60% of itself, and typically moves a centre by 0.1 eV, or by 0.3 for an early metal's d and 0.7 for a metal's p."}, "notes": ["Our DFT code projects the states on free atoms' orbitals, made orthogonal by Löwdin's method, and our own script averages over energy, so counts and shares are approximate.", "A shell's centre is the mean energy of the middle 80% of its filled states, over all its element's atoms, and its marks are the means around their 10% and 90% points. Its count includes its share of the bonds, so a formally empty shell has one too.", "Energies are from the valence-band top, and states are counted down to −12 eV, or −17 for K 3p, Np 6d and S 3p. A shell may have gaps between its marks, so its centre is a mean and needn't be a level. Weight in a distant band can pull a mark far out, and the centre too.", "In reality the 5f states of Np are much changed by spin–orbit coupling and by correlation, which are left out, so their figures are only a rough guide.", "The shares of the highest filled and the lowest empty state are means over any states that are degenerate with them. Those within 0.3 eV can differ, since a flatter band nearby can outweigh that state.", "The rest of the states lies in shells that aren't named, such as most elements' outer s, or in no orbital, as between the atoms. Most metals' empty p shells aren't projected on, so their neighbours' counts and shares take in part of that weight.", "The empty d shell of Sr is projected on for the shares, and not for the counts.", "The d shells of Sr and Np are wide enough to take in part of the neighbours' states, so their weight in the filled states can be too high.", "The remaining notes are on the crystal's structure and ground state.", "A partly filled 5f shell has several states in r²SCAN, and a calculation can end in one that is up to 0.1 eV per atom above the lowest, with another gap and another ranking of the magnetic orders.", "The ground state's moments on neptunium are the spins alone, without the orbital moments that spin–orbit coupling brings. The real moments on neptunium, and their order, may be quite different, or they may vanish.", "r²SCAN puts the filled 5f levels of neptunium too high and the empty ones too low, so the real gap may be much wider than r²SCAN's.", "r²SCAN+rVV10 can choose the wrong magnetic order, or give one to a crystal that really has none."], "structure": {"cell": {"a": 7.274, "b": 12.593, "c": 7.646, "beta": 108.59}, "sites": [["K", "2a", 0, 0, 0], ["K", "4g", 0, 0.3275, 0], ["Sr", "4h", 0, 0.1666, 0.5], ["Np", "2d", 0, 0.5, 0.5], ["S", "4i", 0.2733, 0, 0.7091], ["S", "8j", 0.2202, 0.3501, 0.7101]], "relaxed_in": "r²SCAN+rVV10", "starting_structure": "a calculated one from the Alexandria database"}, "values": {"filled_shells": {"K 3p": {"electrons_per_atom": 6.0, "centre_eV": -13.03, "lower_mark_eV": -13.2, "upper_mark_eV": -12.8}, "Np 6d": {"electrons_per_atom": 2.6, "centre_eV": null, "lower_mark_eV": null, "upper_mark_eV": -1.9}, "Np 5f": {"electrons_per_atom": 3.9, "centre_eV": -0.99, "lower_mark_eV": -1.7, "upper_mark_eV": -0.1}, "S 3p": {"electrons_per_atom": 5.0, "centre_eV": -1.57, "lower_mark_eV": -2.6, "upper_mark_eV": -0.8}}, "shares_within_0.3_eV_of_the_valence_band_top_percent": {"Np 5f": 64, "S 3p": 32, "Sr 4d": 2, "the rest": 2}, "shares_within_0.3_eV_of_the_conduction_band_bottom_percent": {"Np 5f": 57, "S 3p": 34, "Sr 4d": 4, "the rest": 5}, "shares_of_the_highest_filled_state_percent": {"Np 5f": 60, "S 3p": 37, "Sr 4d": 2, "the rest": 2}, "shares_of_the_lowest_empty_state_percent": {"Np 5f": 61, "S 3p": 28, "Sr 4d": 5, "the rest": 6}}, "ground_state": {"method": "r²SCAN+rVV10", "program": "our DFT code", "energy_above_hull_meV_per_atom": 18, "magnetic_order": "antiferromagnetic"}, "notes_on_the_results": {"notes": ["Part of Np 6d lies far down, among the s bands, which pull its lower mark down to −11.4 eV, and can pull its centre too, which comes out at −3.97 eV, so neither is given as a value.", "The highest energy at which K 3p holds most of the states is −12.91 eV, and the next band begins 1.00 eV above that."]}, "run_times": {"this_property": ["Our DFT code, r²SCAN+rVV10 single point with density of states, 2 runs (24 atoms, 36 k-points, 288-point k-mesh for the density of states, spin-polarised): 89 s to 4.5 min each on 16 vCPUs.", "Of these, the runs added for the analysis of the shells (methods run: r²SCAN+rVV10) used 72 vCPU-minutes.", "Of these, the runs added for the analysis of the band edges (methods run: r²SCAN+rVV10) used 24 vCPU-minutes.", "A calculation may also rest on runs that weren't added for it."]}}